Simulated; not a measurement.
{"formula": "Sr8CuZn2", "space_group": "P-1", "property": "Bader charges", "method": {"name": "r²SCAN, with Bader's analysis of the density", "program": "our DFT code", "known_error": "In our tests on over 100 crystals, our DFT code's and VASP's mean charges of an element differed by 0.01 e in the median, and by about 0.3 e at most, in perchlorates, where our DFT code's match a calculation with all the electrons."}, "notes": ["Sites are numbered by element in the order of the structure's list, and are given only where an element's atoms differ by 0.05 e or more.", "A Bader charge is not an oxidation state: in a salt it's usually smaller, and in an alloy it also counts how the atoms share the space.", "Our own script averages the atoms' charges, and gives any maximum of the density on a bond between two like atoms of a non-metal or metalloid to those atoms.", "Electrons between the atoms, as in an electride, count as an atom's unless the density has a maximum there.", "The remaining notes are on the crystal's structure and ground state.", "r²SCAN can give a metal moments that are too large, or that the real one lacks, and can choose the wrong order."], "caution": "The crystal's structure or ground state is in some doubt; see the notes after the results.", "structure": {"cell": {"a": 7.564, "b": 8.547, "c": 16.217, "alpha": 100.46, "beta": 96.64, "gamma": 105.55}, "sites": [["Sr", "2i", 0.2231, 0.393, 0.4526], ["Sr", "2i", 0.225, 0.8854, 0.9563], ["Sr", "2i", 0.2351, 0.8766, 0.4287], ["Sr", "2i", 0.2438, 0.3689, 0.9268], ["Sr", "2i", 0.2486, 0.0687, 0.2183], ["Sr", "2i", 0.2494, 0.5513, 0.184], ["Sr", "2i", 0.2589, 0.5641, 0.717], ["Sr", "2i", 0.2645, 0.0484, 0.6887], ["Cu", "2i", 0.0042, 0.248, 0.7489], ["Zn", "2i", 0.445, 0.277, 0.0911], ["Zn", "2i", 0.4481, 0.7752, 0.5887]], "relaxed_in": "r²SCAN", "starting_structure": "a calculated one from the Alexandria database"}, "values": {"mean_charges_e": {"Sr": 0.95, "Cu": -2.71, "Zn": -2.44}, "charges_of_unlike_sites_e": {"Sr1": 0.92, "Sr2": 0.93, "Sr3": 1.01, "Sr4": 0.96, "Sr5": 1.0, "Sr6": 0.86, "Sr7": 1.03, "Sr8": 0.87}, "mean_basin_volumes_Å3": {"Sr": 35.3, "Cu": 69.0, "Zn": 68.7}}, "ground_state": {"method": "r²SCAN", "program": "our DFT code", "energy_above_hull_meV_per_atom": 72, "magnetic_order": "ferrimagnetic", "kind_of_order_is_decided_in_this_method": false}, "notes_on_the_results": {"notes": ["The remaining notes are on the crystal's structure and ground state.", "The crystal's relaxation began in space group C2/m with 11 atoms in the primitive cell, and didn't keep that symmetry.", "The magnetic order is undecided, since a rougher run with opposed spins, which are slight within the atomic spheres, ended near or below parallel spins and wasn't followed up."]}, "run_times": {"this_property": ["Our DFT code, r²SCAN single point with Bader charges, 2 runs (22 atoms, 120 k-points, spin-polarised): 26 to 50 min each on 32 vCPUs (Intel Xeon).", "Our DFT code, r²SCAN single point with Bader charges, with its SCF unconverged (22 atoms, 120 k-points, spin-polarised): 20 min on 16 vCPUs (AMD EPYC).", "Together these used 46 vCPU-hours."]}}